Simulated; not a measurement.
{"formula": "Zr3Hg", "space_group": "Pm-3n", "property": "phonon-limited electrical resistivity", "method": {"name": "Harmonic phonons and their coupling to the electrons by linear response in r²SCAN, without spin–orbit coupling, and then the Boltzmann equation, whose result our own script scales to the converged plasma energy", "program": "our DFT code", "known_error": "In our tests it gave 0.35 to 1.6 times the measured resistivities of 37 compounds, and typically 0.85 times."}, "notes": ["The mesh of phonons stands for a supercell 11 Å wide. The electrons' smearing of 0.4 eV, with which the phonons were calculated, can hide a weak charge-density wave. For the sums over the Fermi surface, the phonons and their coupling were interpolated onto a much denser mesh.", "The wire is a square one along an edge of the cubic cell, whose walls scatter every electron diffusely. Wires in other directions may differ: in our two tests on cubic metals, they gave up to 7% more in NiAl, and about twice as much in ReO₃.", "The mean free path isn't scaled to the converged plasma energy, and its convergence with the mesh for the Fermi surface wasn't checked. With an eighth of the points on the mesh for the Fermi surface, the resistivity comes out within 1%, and the wire's differs by under 1%. The full mesh's density of states is within 3% of the converged one. The phonons' own mesh wasn't refined.", "Spin–orbit coupling is left out, which may matter with Hg.", "In our tests on 20 superconductors, λ in r²SCAN was typically 1.5 times the value inferred from experiment."], "caution": "The crystal's structure or ground state is in some doubt; see the notes after the results.", "structure": {"cell": {"a": 5.584}, "sites": [["Zr", "6c", 0.25, 0, 0.5], ["Hg", "2a", 0, 0, 0]], "relaxed_in": "r²SCAN", "starting_structure": "a measured one from the Crystallography Open Database"}, "values": {"resistivity_300K_microohm_cm": 28, "resistivity_rise_300K_percent_per_K": 0.36, "resistivity_77K_microohm_cm": 4.7, "resistivity_of_8nm_wire_along_best_of_three_axes_300K_microohm_cm": 49, "current_weighted_mean_free_path_300K_nm": 7.1, "drude_lifetime_300K_fs": 14, "electronic_thermal_conductivity_by_wiedemann_franz_300K_W_per_m_K": 26, "plasma_energy_eV": 3.6, "root_mean_square_fermi_speed_1e6_m_per_s": 0.38, "states_of_both_spins_at_fermi_level_per_eV_per_atom": 0.72, "electron_phonon_coupling_lambda": 0.33, "transport_electron_phonon_coupling": 0.31, "phonon_energy_below_which_half_of_the_transport_coupling_lies_meV": 16, "phonon_energy_below_which_half_of_the_resistivity_at_77K_lies_meV": 15}, "ground_state": {"method": "r²SCAN", "program": "our DFT code", "energy_above_hull_meV_per_atom": 0, "magnetic_order": "none"}, "notes_on_the_results": {"notes": ["In μΩ cm, the resistivity is 1207 times the transport coupling, λ_tr, over the square of the plasma energy in eV, times 0.96 for how fully 300 K excites the phonons, and times 0.99 for the rest: the current favours the states that scatter least, and the bands change within kT of the Fermi level. The rise with temperature and the value at 77 K are by Ziman's formula, which at 77 K lay 10 to 80% above the full Boltzmann equation in our tests.", "The remaining notes are on the crystal's structure and ground state.", "Only estimates put some other structures of this formula higher, so one may still be lower. They rest partly on a stored DFT result in VASP's r²SCAN+D4, shifted by a fit to the scale of our DFT code's r²SCAN, and partly on a structure that a learned potential relaxed, and DFT didn't."]}, "run_times": {"this_property": ["Our DFT code, r²SCAN single point, 2 runs (8 atoms): 4 s (54 k-points) and 12 s (500 k-points) on 4 vCPUs (AMD EPYC).", "Our DFT code, r²SCAN relaxation (8 atoms, 256 k-points, 2 steps): 10 s on 4 vCPUs (AMD EPYC).", "Our DFT code, r²SCAN DFPT electron–phonon coupling with its ground state, Boltzmann resistivity and Eliashberg equations (8 atoms, 6×6×6 k-mesh, 2×2×2 q-mesh, 16×16×16 fine k- and q-mesh): 7.4 min on 16 vCPUs (AMD EPYC).", "Together these used 2.0 vCPU-hours."]}}